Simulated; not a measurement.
{"formula": "Ti2Ta2Mo3", "space_group": "C2/m", "property": "plasma frequency and Fermi velocity", "method": {"name": "r²SCAN", "program": "The DFT code and BoltzTraP2 26.3.1", "known_error": "In our tests on 28 metals, its plasma frequencies missed the measured ones by 13% in the median and were mostly too high, most of all in the magnets Fe and FeSn, at 1.7 and 2.6 times the measured."}, "notes": ["BoltzTraP2 interpolated the bands from 3883 irreducible k-points. The sums over the Fermi surface are at 300 K, without spin–orbit coupling. The plasma frequency is Drude's, unscreened. All electrons are taken to have one mean free path λ, which isn't calculated. Correlations that make electrons heavier are left out."], "values": {"plasma_frequency_eV": 4.26, "rms_fermi_velocity_1e5_m_per_s": 3.32, "resistivity_times_mean_free_path_1e-16_ohm_m2": 10.0, "lowest_plasma_frequency_eV": 3.84, "highest_plasma_frequency_eV": 4.7, "resistivity_times_mean_free_path_along_best_axis_1e-16_ohm_m2": 8.37, "resistivity_times_mean_free_path_along_worst_axis_1e-16_ohm_m2": 11.8}, "structure": {"cell": {"a": 9.723, "b": 4.463, "c": 5.357, "beta": 97.17}, "sites": [["Ti", "4i", 0.2784, 0, 0.1622], ["Ta", "4i", 0.421, 0, 0.7187], ["Mo", "2a", 0, 0, 0], ["Mo", "4i", 0.137, 0, 0.5803]], "relaxed_in": "r²SCAN", "starting_structure": "a calculated one from the Alexandria database"}, "ground_state": {"method": "r²SCAN", "program": "dft", "energy_above_hull_meV_per_atom": 28, "magnetic_order": "none"}, "notes_on_the_results": {"notes": ["The plasma frequency is 4.70 eV at 12° from the normal to the ab plane, 4.20 at 12° from a and 3.84 along b, with a root mean square of 4.26. On their own k-mesh, these sums have 1.04 states per eV and atom at the Fermi level.", "The resistivity times λ is 8.37 × 10⁻¹⁶ Ω m² at 17° from the normal to the ab plane, 10.5 at 17° from a and 11.8 along b, with a harmonic mean of 10.0."]}, "run_times": {"this_property": ["r²SCAN single point with band energies, 9 runs (7 atoms, 384 k-points): from 10 s (bands at 186 k-points) to 29 s (bands at 1,294 k-points) on 16 vCPUs (AMD EPYC), summing to 2.3 min.", "BoltzTraP2, band interpolation and Boltzmann transport, 3 runs (7 atoms): from 4 s (5 bands, 186 irreducible k-points) to 16 s (6 bands, 1,411 irreducible k-points) on 4 vCPUs (AMD EPYC), summing to 25 s.", "BoltzTraP2, band interpolation and Boltzmann transport (7 atoms, 6 bands, 3,883 irreducible k-points): 38 s on 32 vCPUs (Intel Xeon).", "Together these used 58 vCPU-minutes."]}}